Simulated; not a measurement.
{"formula": "LiBa4CuO4(CO3)2", "space_group": "I-42m", "property": "effective masses", "method": {"name": "r²SCAN without spin–orbit coupling or phonons, as the bare bands' conductivity masses, averaged over each edge's carriers at 300 K", "program": "The DFT code and BoltzTraP2 26.3.1", "known_error": "We have no test on the edges of a gap that may lie between d levels, whose masses depend strongly on the functional."}, "notes": ["A carrier's mass is the harmonic mean over directions.", "The distance to the next band is the least at one k-point, among the states within 0.1 eV of the edge.", "Values are capped at 50 mₑ. A heavier mass is only rough, and the interpolation's noise can make it far too light.", "Coordinates of k are in the reciprocal axes of the conventional cell.", "The remaining notes are on the crystal's structure and ground state.", "In our tests on oxides and fluorides of Cu or Ag that is beyond divalent, the gap in r²SCAN was typically 45 to 65% narrower than HSE06's, which may itself be too wide."], "caution": "Some of these results are doubtful; see the notes after them.", "structure": {"cell": {"a": 5.761, "c": 15.256}, "sites": [["Li", "2a", 0, 0, 0], ["Ba", "8h", 0, 0.5, 0.1178], ["Cu", "2b", 0, 0, 0.5], ["C", "4e", 0, 0, 0.2262], ["O", "4e", 0, 0, 0.1409], ["O", "8i", 0.1381, 0.1381, 0.2666], ["O", "8i", 0.2269, 0.2269, 0.5015]], "relaxed_in": "r²SCAN", "starting_structure": "a calculated one from the Materials Project"}, "values": {"electron_mass_mₑ": 2.2, "electron_masses_by_direction_mₑ": {"in the ab plane": 1.5, "along c": "over 50"}, "electron_density_of_states_mass_mₑ": 4.0, "effective_density_of_conduction_states_at_300_K_per_cm3": 2e+20, "conduction_bottom_at": "zone-boundary point k = (0.5, 0.5, 0)", "distance_to_the_next_conduction_band_eV": 3.36, "hole_mass_mₑ": 2.2, "hole_masses_by_direction_mₑ": {"in the ab plane": 1.4, "along c": "over 50"}, "hole_density_of_states_mass_mₑ": 4.0, "effective_density_of_valence_states_at_300_K_per_cm3": 2e+20, "valence_top_at": "zone-boundary point k = (0, 0, 1)", "distance_to_the_next_valence_band_eV": 0.25}, "ground_state": {"method": "r²SCAN", "program": "dft", "energy_above_hull_meV_per_atom": 0, "magnetic_order": "none"}, "notes_on_the_results": {"notes": ["Electrons, whose edge lies at the zone-boundary point k = (0.5, 0.5, 0): 1.46 mₑ in the ab plane and over 100000 along c, with a harmonic mean of 2.19. Their density-of-states mass, with all bands and valleys, is 4.01 mₑ. At the edge's own wavevector, the next band lies 3.57 eV higher. Among the states within 0.1 eV of the edge, that vertical distance falls to about 3.36 eV.", "Holes, whose edge lies at the zone-boundary point k = (0, 0, 1): 1.45 mₑ in the ab plane and 24000 along c, with a harmonic mean of 2.18. Their density-of-states mass, with all bands and valleys, is 3.99 mₑ. At the edge's own wavevector, the next band lies 0.33 eV lower. Among the states within 0.1 eV of the edge, that vertical distance falls to about 0.25 eV.", "The gap of these bands, 1.43 eV, is well under HSE06's with spin–orbit coupling, 2.69, but HSE06 can overstate the gaps of such compounds, so either may be the nearer."]}, "run_times": {"this_property": ["r²SCAN single point with band energies, 2 runs (18 atoms, 32 k-points): 7 s (bands at 2 k-points) and 19 s (bands at 27 k-points) on 4 vCPUs (AMD EPYC).", "r²SCAN single point with band energies, 4 runs (18 atoms, 32 k-points): from 19 s (bands at 154 k-points) to 38 s (bands at 320 k-points) on 16 vCPUs (AMD EPYC), summing to 1.9 min.", "BoltzTraP2, band interpolation and Boltzmann transport (18 atoms, 6 bands, 267 irreducible k-points): 5 s on 4 vCPUs (AMD EPYC).", "Together these used 32 vCPU-minutes."]}}